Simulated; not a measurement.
{"formula": "Rb2US2Cl4", "space_group": "C2/m", "property": "electric field gradients and quadrupole couplings", "method": {"name": "r²SCAN+rVV10", "program": "dft", "known_error": "In our tests on 74 crystals, 83 quadrupole couplings of various elements lay typically 10% from the measured ones, and within 25% four times in five, though small ones can be far off."}, "notes": ["The gradients are for atoms at rest. Vzz is the tensor's principal value of largest size. A coupling is the size of eQVzz/h, for the isotope's tabulated quadrupole moment Q (Stone, IAEA, INDC(NDS)-0833, 2021). The gradients are calculated with harder PAW data than usual, which can change the gradients at elements other than U by about a tenth.", "Spin–orbit coupling is left out, which can move the gradients at and beside U. In our tests it moved some heavy elements' by next to nothing, and Bi's in Bi₂Se₃ by over half.", "The remaining notes are on the crystal's structure and ground state.", "Where empty 5f levels set the gap, that in r²SCAN+rVV10 can be far narrower than a hybrid functional's, and we haven't tested it against measurement.", "With spin–orbit coupling a gap in r²SCAN+rVV10 is usually too narrow, so it needn't be nearer the real one than the gap without."], "caution": "Some of these results are doubtful; see the notes after them.", "values": {"sites": {"Rb": {"Vzz_1e21_V_per_m2": 0.58, "asymmetry": 0.64, "isotope": "87Rb", "quadrupole_coupling_size_MHz": 1.88, "highest_NQR_line_MHz": 1.0}, "U": {"Vzz_1e21_V_per_m2": -4.47, "asymmetry": 0.43, "Vzz_axis": "along b"}, "S": {"Vzz_1e21_V_per_m2": 0.28, "asymmetry": 0.55, "isotope": "33S", "quadrupole_coupling_size_MHz": 0.469, "highest_NQR_line_MHz": 0.246}, "Cl": {"Vzz_1e21_V_per_m2": 4.98, "asymmetry": 0.95, "isotope": "35Cl", "quadrupole_coupling_size_MHz": 9.83, "highest_NQR_line_MHz": 5.61}}}, "structure": {"cell": {"a": 12.226, "b": 7.23, "c": 5.851, "beta": 89.61}, "sites": [["Rb", "4i", 0.3343, 0, 0.259], ["U", "2a", 0, 0, 0], ["S", "4i", 0.1565, 0, 0.7646], ["Cl", "8j", 0.088, 0.2592, 0.2449]], "relaxed_in": "r²SCAN+rVV10", "starting_structure": "a calculated one from the Alexandria database"}, "ground_state": {"method": "r²SCAN+rVV10", "program": "dft", "energy_above_hull_meV_per_atom": 114, "magnetic_order": "none"}, "notes_on_the_results": {"notes": ["Where the asymmetry is near 1, Vzz's sign and axis say little."]}, "run_times": {"this_property": ["r²SCAN+rVV10 single point with electric field gradients (9 atoms, 160 k-points, 800 eV cutoff): 93 s on 4 vCPUs (AMD EPYC)."]}}